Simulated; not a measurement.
{"property": "binding energies and charge levels of a defect pair", "host": "monoclinic ZrO₂", "formula": "ZrO2", "space_group": "P2_1/c", "defect": "Hf on a site of Zr next to Ta on a site of Zr", "symbol": "Hf_Zr–Ta_Zr", "method": "The defects' values and the gaps are calculated by DFT, and not measured. The main ones are the hybrid HSE06's, with PBE0's and r²SCAN's beside them where those were obtained. The program is the DFT code, a plane-wave PAW code, at 420 eV, with one mean-value k-point in each supercell. In every functional the cell is held at r²SCAN's lattice, and the host's sites and the distances between them are r²SCAN's. At each charge r²SCAN relaxed many starts in the small cell (sites, bonds made or broken, spins and random moves), and the best of those in the main cell. HSE06 then relaxed the best few at the charges that might be stable, with further starts where a carrier might settle on one atom. PBE0, whose gap is wider, relaxed HSE06's lowest states again. Charged cells have Kumagai and Oba's correction (Phys. Rev. B 89, 195205), by our own code, with the static permittivity. Band edges are the perfect crystal's in the same functional, a hybrid's from a coarse mesh plus r²SCAN's change to a fine one, and they aren't shifted to the measured gap. As a check of the size, r²SCAN's lowest structures were relaxed again in the large cell. There is no spin–orbit coupling, dispersion term or vibrational energy. Each run's spin is collinear and fixed. Open shells with no net spin were tried only on dangling bonds in a covalent crystal, or where some moments had turned over by themselves. Holes on separate anions were mostly tried only with parallel spins, so their net spin is undecided.", "known_error": "Against 60 measured levels of pairs, most of them in Si and none a deep one in an oxide, this method's HSE06 missed by 0.09 eV on average and by at most 0.42, so close levels or spins may be in the wrong order, and 14 of the 60 came out metastable or at or beyond a band's edge. Against 18 measured binding energies HSE06 missed by 0.21 eV on average and by at most 0.74, nearly always binding too strongly. Other functionals' values weren't checked against measurements. Levels in wide-gap oxides and nitrides are probably less sure, since they move with the share of exact exchange. The large cell moved about 95% of r²SCAN's levels and bindings by 0.09 eV or less, though it tends to move a layered host's further. Searching 61 defects again, with three times the random moves, found a lower state in HSE06 for 5 of them, by 0.2 to 0.5 eV, and at 7 of 183 stable charges.", "definitions": "The two parts are nearest neighbours of their kinds of site, and an interstitial lies beside its partner or on an atom beside it. A binding energy is the separate parts' energy less the pair's, so it's positive where they attract. At a fixed charge the parts share it in the cheapest way that their counted states allow, which may leave a hole (h⁺) or an electron (e⁻) to the crystal. At a given Fermi level each has its own stable charge, and electrons come and go at that level. A neutral defect is the lowest of its neutral state and its charged ones with their carriers given to the crystal, at the band's edge or self-trapped. Each charge has the lowest sites, shape and spin that were found for it, so a level may join states on unlike sites. Levels are thermodynamic. Stable charges, structures and unlabelled values are HSE06's. A level at or just beyond an edge is of a localised state, and may lie inside the real gap, above all where HSE06's is too narrow. Another functional's values are for the same charges, from its own valence band, and may lie outside its own gap. They're left out where no such state was obtained in it, or its lowest isn't counted. A state isn't counted if a carrier has over 30% of its weight spread on the far half of the atoms, so shallow, hydrogen-like levels are missing, and such a donor or acceptor shows as charged across the gap. Nor is one in which the host breaks down at an extreme charge, by joining its anions with more holes than the parts bring or by further atoms leaving their sites, though most that have a milder charge's shape do count, as do most pairs with v_O at +2. Such states weren't searched in full. A state's energy is its cell's less the perfect cell's, with its electrons exchanged at the valence band's top and no reservoir for its atoms. Its nearest atoms are in Å from its middle. An atom's moment is the spin in its share of the cell, which can be a neighbour's dangling bond's. A small v is a vacancy.", "notes_with_values_in_HSE06_unless_they_name_another_method": ["Some of these results are doubtful; see the notes after them."], "band_gap_eV": {"HSE06": 5.21, "PBE0": 5.97, "r2SCAN": 4.16}, "binding_energies": {"at_fixed_charge": [{"reaction": "Hf_Zr(0) + Ta_Zr(+1) → Hf_Zr–Ta_Zr(+1)", "binding_eV": {"HSE06": 0.01, "PBE0": 0.01, "r2SCAN": 0.01, "r2SCAN_in_the_large_cell": 0.01}}, {"reaction": "Hf_Zr(0) + Ta_Zr(0) → Hf_Zr–Ta_Zr(0)", "binding_eV": {"HSE06": 0.0, "PBE0": 0.0, "r2SCAN": 0.0, "r2SCAN_in_the_large_cell": 0.0}}], "by_fermi_level_in_HSE06": [{"fermi_level": "the host's own trapped hole's", "reaction": "Hf_Zr(0) + Ta_Zr(+1) → Hf_Zr–Ta_Zr(+1)", "doubt": "Undecided, since in HSE06 it would move by -0.7 eV with the rearranged states that aren't counted.", "binding_eV": {"HSE06": 0.01}}, {"fermi_level": "mid-gap", "reaction": "Hf_Zr(0) + Ta_Zr(+1) → Hf_Zr–Ta_Zr(+1)", "binding_eV": {"HSE06": 0.01}}, {"fermi_level": "the conduction band's bottom", "reaction": "Hf_Zr(0) + Ta_Zr(0) → Hf_Zr–Ta_Zr(0)", "binding_eV": {"HSE06": 0.0}}], "between_neutral_defects_in_HSE06": {"binding_eV": {"HSE06": 0.0}, "with_their_carriers_in_the_crystal": []}, "further_apart_in_r2SCAN": {"charge": 1, "about": "Some pairings beyond nearest neighbours, on the nearest pair's kinds of site, each relaxed once at its spin, with no search. A negative energy means that it's bound more strongly.", "pairings": [{"sites_apart_Å": 4.56, "energy_above_the_nearest_pair_eV": {"r2SCAN": 0.0}}]}}, "stable_charges_in_HSE06": [1, 0], "charge_transition_levels": [{"transition": "(+1/0)", "above_valence_band_eV": {"HSE06": 4.57, "PBE0": 4.97, "r2SCAN": 3.88, "r2SCAN_in_the_large_cell": 3.87}, "below_conduction_band_in_HSE06_eV": 0.63}], "parts_alone": {"Hf_Zr": {"stable_charges_in_HSE06": [0], "charge_transition_levels": []}, "Ta_Zr": {"stable_charges_in_HSE06": [1, 0], "charge_transition_levels": [{"transition": "(+1/0)", "above_valence_band_eV": {"HSE06": 4.57, "PBE0": 4.96, "r2SCAN": 3.87, "r2SCAN_in_the_large_cell": 3.87}, "below_conduction_band_in_HSE06_eV": 0.64}]}}, "states": [{"method": "HSE06", "charge": 1, "stable_for_fermi_levels_eV": [0.0, 4.57], "net_spin_μB": 0, "structure": "One Hf lies on a 7-fold site of Zr, with 7 O at 2.05 to 2.30 Å. One Ta lies on a 7-fold site of Zr, with 7 O at 1.94 to 2.23 Å. Those two atoms are 3.44 Å apart.", "energy_eV": {"HSE06": -17283.664}, "of_which_Kumagai_Oba_correction_eV": 0.146, "nearest_atoms": ["Hf 0.22 1.08 -1.32", "Ta -0.22 -1.08 1.32", "O -1.37 0.31 2.02", "O -1.83 -2.19 1.04", "O -1.49 2.17 -1.61", "O 0.42 -2.51 2.65", "O 1.28 -0.02 0.40", "O -0.94 -0.45 -0.51", "O -0.56 0.37 -3.17", "O 0.91 2.53 0.09", "O 1.77 -0.05 -2.26", "O 0.88 -0.08 2.93", "O 0.85 -2.62 0.10", "O 1.31 2.62 -2.53"]}, {"method": "HSE06", "charge": 0, "stable_for_fermi_levels_eV": [4.57, 5.21], "net_spin_μB": 1, "structure": "One Hf lies on a 7-fold site of Zr, with 7 O at 2.05 to 2.26 Å. One Ta lies on a 7-fold site of Zr, with 7 O at 2.01 to 2.24 Å. Those two atoms are 3.45 Å apart. Its largest moments, in μB, are 0.65 on Ta.", "energy_eV": {"HSE06": -17279.091}, "of_which_Kumagai_Oba_correction_eV": 0, "nearest_atoms": ["Hf -1.11 -1.30 -0.22", "Ta 1.11 1.30 0.22", "O 2.29 -0.15 -0.53", "O 2.78 2.46 0.50", "O -2.31 -2.79 0.52", "O -2.82 -0.18 -0.52", "O 1.85 0.66 2.06", "O -0.43 0.19 1.18", "O -1.87 -1.97 -2.10", "O 0.53 2.80 -1.20", "O 0.44 -2.42 -1.19", "O 0.05 2.85 1.43", "O 0.00 0.27 -1.42", "O 0.01 -2.34 1.43"]}, {"method": "HSE06", "charge": -1, "stable_for_fermi_levels_eV": null, "net_spin_μB": 0, "structure": "One Hf lies on a 7-fold site of Zr, with 7 O at 2.04 to 2.27 Å. One Ta lies on a 7-fold site of Zr, with 7 O at 2.07 to 2.24 Å. Those two atoms are 3.99 Å apart.", "energy_eV": {"HSE06": -17273.789}, "of_which_Kumagai_Oba_correction_eV": -0.014}], "search": {"charges_tried": [-3, -2, -1, 0, 1, 2, 3], "r2SCAN_relaxations_in_the_small_cell": 335, "r2SCAN_relaxations_in_the_main_cell": 26, "HSE06_relaxations": 11}, "host_crystal": {"lattice": "relaxed in r²SCAN", "primitive_cell_Å": ["5.1540 0.0000 -0.0098", "0.0000 5.2256 0.0000", "-0.8618 0.0000 5.2606"], "atoms_Å": ["Zr 0.9036 0.2201 1.5249", "Zr 3.3885 5.0055 3.7259", "Zr 3.8195 2.8328 1.0956", "Zr 0.4727 2.3927 4.1552", "O -0.1904 3.8812 2.7459", "O 4.4826 1.3444 2.5049", "O 4.0516 1.2684 5.1352", "O 0.2405 3.9572 0.1156", "O 1.6574 0.8734 3.4432", "O 2.6348 4.3522 1.8076", "O 2.2039 3.4861 4.4379", "O 2.0883 1.7394 0.8129"], "static_permittivity_in_r2SCAN_xx_yy_zz": [22.5, 21.0, 16.8], "supercells": {"small": {"atoms": 72, "nearest_image_Å": 9.6}, "main": {"atoms": 144, "nearest_image_Å": 12.5, "matrix": [[-1, -2, -1], [1, -2, 1], [-2, 1, 1]], "k_point": [0.23, -0.23, 0.208]}, "large": {"atoms": 288, "nearest_image_Å": 16}}}, "notes_on_the_results": {"notes_with_values_in_HSE06_unless_they_name_another_method": ["Ta_Zr(+3) has a state in which atoms of the host have joined or left their sites to take the further holes, which isn't counted. It would lie under the less positive charges for a Fermi level below 0.52 eV.", "In HSE06 the host traps a hole by itself, 0.17 eV from the band's edge, so a further one that a defect holds no more than 0.05 eV deeper isn't counted."]}, "run_times": ["search of many r²SCAN relaxations, four at a time, in the small cell, 10 runs (72 atoms): 616 to 1,512 s each on 16 vCPUs (AMD EPYC, Intel Xeon).", "r²SCAN relaxation, in the main cell, 28 runs: 39 to 311 s each on 8 vCPUs (AMD EPYC).", "HSE06 band edges, in the primitive cell (12 atoms): 15 s on 32 vCPUs (AMD EPYC).", "r²SCAN band edges, in the primitive cell, 2 runs (12 atoms): 4 to 33 s each on 32 vCPUs (AMD EPYC).", "HSE06 relaxation, in the main cell, 12 runs: 6 to 19 s each on one H100.", "r²SCAN relaxation, in the large cell, 4 runs: 4 to 9 s each on one H100.", "PBE0 relaxation, in the main cell, 5 runs: 6 to 13 s each on one H100.", "PBE0 band edges, in the primitive cell (12 atoms): 13 s on 32 vCPUs (AMD EPYC)."]}